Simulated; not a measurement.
{"formula": "C16H13NO5S2Se", "space_group": "P2_1", "property": "spin–orbit splittings at the band edges", "method": {"name": "r²SCAN with spin–orbit coupling", "program": "dft", "known_error": "In our tests on 11 semiconductors with no atom heavier than tellurium, r²SCAN's split-off energies were typically 5% under the measured ones (in Carrier and Wei, arXiv:cond-mat/0403409), while its gaps are usually too narrow, and its spin splittings have had only one test against measurement (Sakano et al., arXiv:1205.3005)."}, "notes": ["The bands, and so the gap, were made self-consistent with spin–orbit coupling, with no atom moved.", "Coordinates of k are in the reciprocal axes of the conventional cell.", "The remaining notes are on the crystal's structure and ground state.", "In a crystal of molecules, the gap in r²SCAN+rVV10 was typically 35 to 45% narrower than by G₀W₀ in our tests."], "structure": {"cell": {"a": 4.518, "b": 18.282, "c": 9.379, "beta": 94.14}, "sites": [["C", "2a", 0.0143, 0, 0.4852], ["C", "2a", 0.0885, 0.891, 0.345], ["C", "2a", 0.1276, 0.4123, 0.7592], ["C", "2a", 0.1348, 0.2599, 0.4125], ["C", "2a", 0.1593, 0.9344, 0.465], ["C", "2a", 0.1823, 0.0427, 0.9785], ["C", "2a", 0.2023, 0.5218, 0.6192], ["C", "2a", 0.2714, 0.4787, 0.7411], ["C", "2a", 0.3024, 0.3797, 0.2546], ["C", "2a", 0.3714, 0.3087, 0.2145], ["C", "2a", 0.3895, 0.4385, 0.1733], ["C", "2a", 0.3787, 0.9924, 0.0316], ["C", "2a", 0.393, 0.8557, 0.9887], ["C", "2a", 0.4208, 0.0778, 0.2172], ["C", "2a", 0.4645, 0.9274, 0.9509], ["C", "2a", 0.4717, 0.797, 0.9067], ["H", "2a", 0.0812, 0.7845, 0.6179], ["H", "2a", 0.0666, 0.0343, 0.5776], ["H", "2a", 0.0629, 0.0411, 0.875], ["H", "2a", 0.1053, 0.2063, 0.4598], ["H", "2a", 0.2343, 0.2292, 0.7657], ["H", "2a", 0.1812, 0.3779, 0.8509], ["H", "2a", 0.2033, 0.8396, 0.3325], ["H", "2a", 0.1822, 0.3901, 0.348], ["H", "2a", 0.2608, 0.2942, 0.4903], ["H", "2a", 0.2758, 0.8452, 0.0832], ["H", "2a", 0.3295, 0.9166, 0.5447], ["H", "2a", 0.3436, 0.4939, 0.2068], ["H", "2a", 0.4158, 0.7418, 0.9378], ["O", "2a", 0.044, 0.2381, 0.8129], ["O", "2a", 0.0906, 0.6341, 0.3416], ["O", "2a", 0.3001, 0.6471, 0.1102], ["O", "2a", 0.2971, 0.2485, 0.2887], ["O", "2a", 0.4514, 0.7303, 0.3025], ["N", "2a", 0.4907, 0.5123, 0.8328], ["Se", "2a", 0.1399, 0.1237, 0.0948], ["S", "2a", 0.2129, 0.6833, 0.2392], ["S", "2a", 0.4075, 0.6027, 0.622]], "relaxed_in": "r²SCAN+rVV10", "starting_structure": "a measured one from the Crystallography Open Database"}, "values": {"r²SCAN_gap_without_the_coupling_eV": 3.02, "r²SCAN_gap_with_the_coupling_eV": 3.02, "valence_top_at": "zone-boundary point k = (0.5, 0, 0)", "conduction_bottom_at": "Γ", "valence_spin_splitting_meV": 0, "valence_spin_splitting_coefficient_α_eV_Å": "under 0.05", "conduction_spin_splitting_meV": 0, "conduction_spin_splitting_coefficient_α_eV_Å": "under 0.05"}, "ground_state": {"method": "r²SCAN+rVV10", "program": "dft", "energy_above_hull_meV_per_atom": 249, "magnetic_order": "none"}, "notes_on_the_results": {"notes": ["Without the coupling, neither edge is a threefold level that lies clear of the other bands, so no split-off energy is given.", "Spins at the valence edge: the band's two branches lie within 1 meV of each other. Near the zone-boundary point k = (0.5, 0, 0) they have no splitting that is linear in k, or one with a coefficient under 0.05 eV Å. The fit gives about 0.006, which is too small to be resolved here.", "Spins at the conduction edge: the band's two branches lie within 1 meV of each other. Near Γ they have no splitting that is linear in k, or one with a coefficient under 0.05 eV Å. The fit gives about 0.011, which is too small to be resolved here."]}, "run_times": {"this_property": ["r²SCAN single point, 2 runs (76 atoms): 16 s (12 k-points) and 21 s (48 k-points) on 16 vCPUs.", "r²SCAN single point with band energies, 2 runs (76 atoms, 12 k-points, bands at 41 k-points): 20 to 25 s each on 16 vCPUs (AMD EPYC).", "r²SCAN+SOC single point with band energies (76 atoms, 12 k-points, with a search for the band edges over many further k-points): 8.5 min on 16 vCPUs (Intel Xeon).", "Together these used 2.6 vCPU-hours."]}}